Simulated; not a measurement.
{"series": "Exchange of Cl in MCl3 with H2, in the gas", "what_changes": "the central atom, M", "about": "These values are gathered from the members' own records, and the series may have further members that aren't given here. A pair of members is compared in the methods that have both. The methods disagree on it if two put it in opposite orders, each by more than any stated margin, and it's otherwise too close to tell if one is within that margin. Signs are counted likewise. A percentage is null where the mean size is within the margin. Agreement between methods doesn't show that they're right.", "quantities": [{"quantity": "the reaction's enthalpy at 298 K, in kJ/mol", "methods_and_checks": ["Single points, in Gaussian bases, on PBE0-D3(BJ) structures, with shared vibrational and spin–orbit terms. CCSD(T) is in a triple-zeta basis, with MP2's correction to quadruple zeta. A member may never have been made. The check that follows covers only the members that are marked as within it. On 30 measured exchange enthalpies (nearly all the mean, per ligand, of replacing all of a centre's halides, methyls or hydrides with HF or water), ωB97M-V is off by a mean of 5 kJ/mol (11%), and passes the marks that were set beforehand."], "members": [{"member": "RuCl3", "note": "The DFT code warned of RuCl3 in CCSD(T) (reference not lowest), so that method's value is less sure.", "ωB97M-V": 2.6, "PBE0-D3(BJ)": 9.3, "r²SCAN-D4": 30.8, "ωB97M(2)": 12.2, "CCSD(T)": 2.7}, {"member": "RhCl3", "note": "The methods disagree on the spin of RhCl3: the triplet is lower in PBE0-D3(BJ) and r²SCAN-D4. Every value is for the singlet. In ωB97M-V the singlet of RhHCl2 is only 7 kJ/mol higher, which is too little to be sure of its spin. CCSD(T) is unsure for RhHCl2, whose T1 diagnostic is 0.041. The DFT code warned of RhHCl2 in CCSD(T) (reference not lowest), so that method's value is less sure.", "ωB97M-V": -30.7, "PBE0-D3(BJ)": -32.7, "r²SCAN-D4": -22.3, "ωB97M(2)": -15.4, "CCSD(T)": -32.1}, {"member": "IrCl3", "note": "The DFT code warned of IrCl3 in CCSD(T) (reference not lowest), so that method's value is less sure. The DFT code warned of IrHCl2 in CCSD(T) (reference not lowest), so that method's value is less sure.", "ωB97M-V": -31.7, "PBE0-D3(BJ)": -26.4, "r²SCAN-D4": -16.0, "ωB97M(2)": -27.5, "CCSD(T)": -34.6}], "agreement": {"margin": 4.0, "all methods": {"on_each_member's_sign": {"agree": 2, "disagree": 0, "too_close_to_tell": 1}, "on_each_pair's_order": {"agree": 2, "disagree": 1}}, "PBE0-D3(BJ) against ωB97M-V": {"on_each_member's_sign": {"agree": 2, "disagree": 0, "too_close_to_tell": 1}, "on_each_pair's_order": {"agree": 2, "disagree": 0, "too_close_to_tell": 1}, "mean_difference": 3.33, "mean_absolute_difference_as_percent_of_the_mean_size": 21.5, "mean_absolute_difference_in_changes_between_members_as_percent_of_their_mean_size": 25.4}, "r²SCAN-D4 against ωB97M-V": {"on_each_member's_sign": {"agree": 2, "disagree": 0, "too_close_to_tell": 1}, "on_each_pair's_order": {"agree": 2, "disagree": 0, "too_close_to_tell": 1}, "mean_difference": 17.4, "mean_absolute_difference_as_percent_of_the_mean_size": 80.5, "mean_absolute_difference_in_changes_between_members_as_percent_of_their_mean_size": 57.7}, "ωB97M(2) against ωB97M-V": {"on_each_member's_sign": {"agree": 2, "disagree": 0, "too_close_to_tell": 1}, "on_each_pair's_order": {"agree": 2, "disagree": 0, "too_close_to_tell": 1}, "mean_difference": 9.7, "mean_absolute_difference_as_percent_of_the_mean_size": 44.8, "mean_absolute_difference_in_changes_between_members_as_percent_of_their_mean_size": 32.4}, "CCSD(T) against ωB97M-V": {"on_each_member's_sign": {"agree": 2, "disagree": 0, "too_close_to_tell": 1}, "on_each_pair's_order": {"agree": 2, "disagree": 0, "too_close_to_tell": 1}, "mean_difference": -1.4, "mean_absolute_difference_as_percent_of_the_mean_size": 6.8, "mean_absolute_difference_in_changes_between_members_as_percent_of_their_mean_size": 8.7}}}, {"quantity": "the saddle point's enthalpy over the separate reactants at 298 K, in kJ/mol", "methods_and_checks": ["Single points, in Gaussian bases, on PBE0-D3(BJ) structures, with shared vibrational and spin–orbit terms. CCSD(T) is in a triple-zeta basis, with MP2's correction to quadruple zeta. A member may never have been made. The check that follows covers only the members that are marked as within it. A check on 9 measured activation energies (of β-hydride elimination from alkyls of B, Al and Ga, and of the decay of SiH4, Si2H6 and GeH4) missed its marks, as only 5 gave a saddle in PBE0. With ωB97M-V added for such saddles, 9 of the same cases give one, and ωB97M-V is off by a mean of 10 kJ/mol (6.3%), and most on Si2H6, whose saddle lies under its products. Its changes between like molecules are 83% off, and too few are clear for a verdict. Any complex of the two reactants isn't calculated here. Where a Lewis acid meets a base such as NH3 or H2O, the barrier from their complex can be higher by 100 kJ/mol or more."], "members": [{"member": "RuCl3", "note": "Oxidative addition followed by reductive elimination, a common path on a centre with d electrons to spare, wasn't searched. The DFT code warned of RuCl3 in CCSD(T) (reference not lowest), so that method's value is less sure.", "ωB97M-V": 65.6, "PBE0-D3(BJ)": 43.5, "r²SCAN-D4": 29.8, "ωB97M(2)": 57.0, "CCSD(T)": 46.9}, {"member": "IrCl3", "note": "PBE0-D3(BJ) gave no saddle here that could be followed down to both sides, so for this barrier the structures and vibrations of the saddle and the reactants are ωB97M-V's. Oxidative addition followed by reductive elimination, a common path on a centre with d electrons to spare, wasn't searched. The DFT code warned of IrCl3 in CCSD(T) (reference not lowest), so that method's value is less sure. Its own record has more doubts.", "ωB97M-V": 33.1, "PBE0-D3(BJ)": 22.0, "r²SCAN-D4": 22.6, "ωB97M(2)": 34.6, "CCSD(T)": 37.5}], "agreement": {"margin": 4.0, "all methods": {"on_each_member's_sign": {"agree": 2, "disagree": 0}, "on_each_pair's_order": {"agree": 1, "disagree": 0}}, "PBE0-D3(BJ) against ωB97M-V": {"on_each_member's_sign": {"agree": 2, "disagree": 0}, "on_each_pair's_order": {"agree": 1, "disagree": 0}, "mean_difference": -16.6, "mean_absolute_difference_as_percent_of_the_mean_size": 33.6, "mean_absolute_difference_in_changes_between_members_as_percent_of_their_mean_size": 33.8}, "r²SCAN-D4 against ωB97M-V": {"on_each_member's_sign": {"agree": 2, "disagree": 0}, "on_each_pair's_order": {"agree": 1, "disagree": 0}, "mean_difference": -23.1, "mean_absolute_difference_as_percent_of_the_mean_size": 46.9, "mean_absolute_difference_in_changes_between_members_as_percent_of_their_mean_size": 77.8}, "ωB97M(2) against ωB97M-V": {"on_each_member's_sign": {"agree": 2, "disagree": 0}, "on_each_pair's_order": {"agree": 1, "disagree": 0}, "mean_difference": -3.55, "mean_absolute_difference_as_percent_of_the_mean_size": 10.2, "mean_absolute_difference_in_changes_between_members_as_percent_of_their_mean_size": 31.1}, "CCSD(T) against ωB97M-V": {"on_each_member's_sign": {"agree": 2, "disagree": 0}, "on_each_pair's_order": {"agree": 1, "disagree": 0}, "mean_difference": -7.15, "mean_absolute_difference_as_percent_of_the_mean_size": 23.4, "mean_absolute_difference_in_changes_between_members_as_percent_of_their_mean_size": 71.1}}}]}